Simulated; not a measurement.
{"formula": "Ba2CeNbO6", "space_group": "C2/m", "property": "electric field gradients and quadrupole couplings", "method": {"name": "r²SCAN+U (U = 1 eV on Ce)", "program": "dft", "known_error": "In our tests on 74 crystals, none a known magnet or with a U, 83 quadrupole couplings lay typically 10% from the measured ones, but small ones can be far off, and in four salts with nearly degenerate d orbitals Fe's Mössbauer splittings were mostly 1.6 to 3 times too large."}, "notes": ["The gradients are for atoms at rest. Vzz is the tensor's principal value of largest size. A coupling is the size of eQVzz/h, for the isotope's tabulated quadrupole moment Q (Stone, IAEA, INDC(NDS)-0833, 2021). A site's number counts its element's sites in the structure's order.", "Spin–orbit coupling is left out, which can move the gradients at and beside Ce. In our tests it moved some heavy elements' by next to nothing, and Bi's in Bi₂Se₃ by over half.", "The gradients are those of the magnetic state, whose order, uneven filling of the orbitals or slight distortion can give a site a gradient or an asymmetry that the structure's symmetry forbids. Where it makes a site's atoms differ, the largest is given. An NQR line leaves out the hyperfine field of that order, which would split it.", "The remaining notes are on the crystal's structure and ground state.", "In our tests on UO₂, CeO₂ and CeF₃, the gap in r²SCAN+U was about 1 to 3 eV too narrow (against the measured gaps in Chen and Kaltsoyannis, J. Phys. Chem. C 126, 11426, 2022; Lukens et al., Chemical Science, 2023; and Itoh et al., Journal of Luminescence, 2009).", "r²SCAN+U can choose the wrong magnetic order, or give one to a crystal that really has none."], "caution": "Some of these results are doubtful; see the notes after them.", "structure": {"cell": {"a": 10.5, "b": 6.072, "c": 6.138, "beta": 125.25}, "sites": [["Ba", "4i", 0.2484, 0, 0.7428], ["Ce", "2a", 0, 0, 0], ["Nb", "2d", 0, 0.5, 0.5], ["O", "4i", 0.2718, 0, 0.2048], ["O", "8j", 0.0365, 0.268, 0.3096]], "relaxed_in": "r²SCAN+U (U = 1 eV on Ce)", "starting_structure": "a calculated one from the Materials Project"}, "values": {"sites": {"Ba": {"Vzz_1e21_V_per_m2": -5.69, "asymmetry": 0.69, "isotope": "137Ba", "quadrupole_coupling_size_MHz": 32.5, "highest_NQR_line_MHz": 17.5}, "Ce": {"Vzz_1e21_V_per_m2": null}, "Nb": {"Vzz_1e21_V_per_m2": 0.75, "asymmetry": 0.91, "Vzz_axis": "along b", "isotope": "93Nb", "quadrupole_coupling_size_MHz": 5.82, "highest_NQR_line_MHz": 0.9}, "O1": {"Vzz_1e21_V_per_m2": -1.21, "asymmetry": 0.95, "isotope": "17O", "quadrupole_coupling_size_MHz": 0.752, "highest_NQR_line_MHz": 0.2}, "O2": {"Vzz_1e21_V_per_m2": -1.31, "asymmetry": 0.31, "isotope": "17O", "quadrupole_coupling_size_MHz": 0.81, "highest_NQR_line_MHz": 0.239}}}, "ground_state": {"method": "r²SCAN+U", "program": "dft", "energy_above_hull_meV_per_atom": 0, "magnetic_order": "ferromagnetic", "kind_of_order_is_decided_in_this_method": false}, "notes_on_the_results": {"notes": ["In 10²¹ V/m², Vzz comes out as −4.02 (asymmetry 0.70) at Ce. That isn't given as a value, since the f shell may be partly filled, and this calculation can't be relied on for which of its orbitals are filled.", "By Löwdin's projections, Nb's d orbitals hold 3.04 electrons, and dxy + dx²−y² − (dxz + dyz)/2 − dz² is 0.00, with z along the axis of Vzz. These counts move charge from anions to cations, so they compare only between sites with like neighbours, and to about 0.03 electron. A positive imbalance makes Vzz more positive, but uneven p orbitals, which aren't counted, often outweigh it.", "Where the asymmetry is near 1, Vzz's sign and axis say little.", "The remaining notes are on the crystal's structure and ground state.", "The magnetic order is undecided, since the lowest states are too close to rank with confidence.", "The electrons with a U may settle in several states, and this is the lowest that a search found in this cell."]}, "run_times": {"this_property": ["r²SCAN+U single point with electric field gradients (10 atoms, 6×6×6 k-mesh, spin-polarised): 19 s on 16 vCPUs (AMD EPYC).", "r²SCAN+U single point (10 atoms, 6×6×6 k-mesh, spin-polarised): 16 s on 16 vCPUs (AMD EPYC).", "Together these used 9.3 vCPU-minutes."]}}